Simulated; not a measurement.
{"formula": "K4ScNp3S8", "space_group": "R-3m", "property": "magnetic ordering temperature, exchange couplings and magnons", "method": {"name": "r²SCAN+rVV10 fit to collinear orders' energies, with a classical Monte Carlo", "program": "The DFT code and UppASD 6.0.2", "known_error": "Our tests had too few crystals with such spins to give its error."}, "notes": ["These values belong to the calculated collinear order, which may well not be the real one, and another order would have others.", "The couplings are from the energies of collinear orders, with the relaxed crystal held. 11 runs were made, in cells of up to 32 atoms. The k-meshes have 24 to 64 points.", "The Curie–Weiss temperature is much rougher than an ordering temperature, and can have the wrong sign where couplings compete.", "With the same couplings, quantum spins S would have mean-field and Curie–Weiss temperatures (S + 1)/S times as large as these classical ones.", "The remaining notes are on the crystal's structure and ground state.", "A partly filled 5f shell has several states in r²SCAN, and a calculation can end in one that is up to 0.1 eV per atom above the lowest, with another gap and another ranking of the magnetic orders.", "The ground state's moments on neptunium are the spins alone, without the orbital moments that spin–orbit coupling brings. The real moments on neptunium, and their order, may be quite different, or they may vanish.", "r²SCAN puts the filled 5f levels of neptunium too high and the empty ones too low, so the real gap may be much wider than r²SCAN's.", "The ground state's two gaps alone don't show whether spin–orbit coupling has inverted the bands.", "With spin–orbit coupling a gap in r²SCAN+rVV10 is usually too narrow, unless the bands are inverted, so it needn't be nearer the real one than the gap without.", "r²SCAN+rVV10 can choose the wrong magnetic order, or give one to a crystal that really has none."], "caution": "Some of these results are doubtful; see the notes after them.", "values": {"curie_temperature_K": null}, "structure": {"cell": {"a": 8.139, "c": 21.72}, "sites": [["K", "3a", 0, 0, 0], ["K", "9e", 0.5, 0, 0], ["Sc", "3b", 0, 0, 0.5], ["Np", "9d", 0.5, 0, 0.5], ["S", "6c", 0, 0, 0.2364], ["S", "18h", 0.1584, 0.8416, 0.5672]], "relaxed_in": "r²SCAN+rVV10", "starting_structure": "a calculated one from the Alexandria database"}, "ground_state": {"method": "r²SCAN+rVV10", "program": "dft", "energy_above_hull_meV_per_atom": 12, "magnetic_order": "ferromagnetic", "kind_of_order_is_decided_in_this_method": false}, "notes_on_the_results": {"notes": ["The fit is too poor for any of the figures below to be given as a value. Such a misfit comes from couplings of more than two spins, from orbitals that are filled differently in different orders, or from longer couplings than could be fitted.", "They are fitted to E = −Σ J e·e over pairs of unit vectors, so a positive J favours parallel spins. There are 5 couplings, out to 8.1 Å, which take in those of longer bonds. Of the couplings, 4 are too small to tell from none, and taken as none. The fit misses the energies by 21 meV per spin, where those energies span 92 meV per spin. The spins are Np 4.0 μB, by the orders' net moments. Spin–orbit coupling is left out, and the functional describes the f moments of Np badly, so what follows may be far from the truth.", "The chief couplings in meV, each with the first atom's number of such neighbours: Np–Np +16.8 (4 at 8.14 Å).", "All of one atom's couplings add up to: Np +67.3 meV.", "In the model this order is stable against every small turn, so no spiral, canting or other order lies lower.", "In a classical Monte Carlo (UppASD) it orders at 118 K, against 260 K in mean field. In one direction its order has next to no stiffness, since its layers or chains are hardly coupled or since couplings cancel, and a lone layer or chain of such spins never quite orders. So the Monte Carlo's figure is only an estimate: the temperature at which the order spreads across the finite sample that was simulated, or across one of its layers. Whether and where the real crystal orders would depend on its anisotropy and on quantum fluctuations, which are left out. The Curie–Weiss temperature is +260 K for these classical spins.", "Magnons, by UppASD's linear spin-wave theory without anisotropy: their band is 67 meV wide, and the long waves depend too much on distant couplings to be settled.", "The remaining notes are on the crystal's structure and ground state.", "The magnetic order is undecided, since the lowest states are too close to rank with confidence.", "The gap depends on the order: in r²SCAN+rVV10 and on the same k-points, another state, with opposed spins and no net moment, has a gap that is 0.13 eV wider."]}, "run_times": {"this_property": ["r²SCAN+rVV10 single point, 11 runs (spin-polarised): from 67 s (16 atoms, 4×4×4 k-mesh) to 32 min (32 atoms, 36 k-points) on 16 vCPUs (Intel Xeon), summing to 3.2 h.", "UppASD, classical Heisenberg Monte Carlo temperature scan with the model's ground state and spin waves (3 spins and 6 couplings per cell, supercells of some thousands of spins): 31 s on 16 vCPUs (AMD EPYC).", "Together these used 52 vCPU-hours."]}}